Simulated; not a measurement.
{"formula": "FeSO4", "space_group": "Cmcm", "property": "refractive index and optical absorption", "method": {"name": "r²SCAN+U by independent particles, moved to HSE06's gap, without excitons, local fields, phonons or spin–orbit coupling", "program": "dft", "known_error": "We have no test on magnets, and in our tests on 54 other crystals with direct gaps over 1.2 eV, it missed the refractive index measured below the gap by 3% on average."}, "notes": ["In a magnet one shift for all transitions is crude, and those within an ion's own shell, which colour many such crystals, are missing.", "The onsets share the error of HSE06's gap. In our tests on 44 magnetic insulators of 3d metals, HSE06 missed the measured gap, mostly an edge of absorption, by 0.7 eV on average, and was usually too wide.", "The remaining notes are on the crystal's structure and ground state.", "A crystal with this formula and space group has been made, but this one began from another, predicted structure, and needn't have the same arrangement of atoms.", "In our tests on oxides, the gap in r²SCAN with a U missed measured ones by 0.5 eV on average, and was about as often too wide as too narrow.", "r²SCAN+U can choose the wrong magnetic order, or give one to a crystal that really has none."], "caution": "Some of these results are doubtful; see the notes after them.", "structure": {"cell": {"a": 6.551, "b": 6.965, "c": 6.265}, "sites": [["Fe", "4c", 0, 0.1041, 0.25], ["S", "4c", 0, 0.6811, 0.25], ["O", "8f", 0, 0.1847, 0.5639], ["O", "8g", 0.1816, 0.5594, 0.25]], "relaxed_in": "r²SCAN+U (U = 2.5 eV on Fe)", "starting_structure": "a calculated one from the Alexandria database"}, "values": {"refractive_index_at_long_wavelengths": 1.7, "electronic_permittivity": 2.89, "refractive_index_at_589_nm": 1.72, "refractive_index_at_589_nm_by_polarisation": {"along a": 1.73, "along b": 1.72, "along c": 1.71}, "birefringence_at_long_wavelengths": 0.015, "birefringence_at_589_nm": 0.015, "abbe_number": 54, "onset_of_direct_absorption_at_1_per_μm_eV": 4.36, "onset_above_band_gap_eV": 0.15, "onset_of_direct_absorption_at_10_per_μm_eV": 6.09, "direct_absorption_at_589_nm_per_μm": 0, "efficiency_of_an_ideal_solar_cell_0.5_μm_thick_by_direct_absorption_percent": 0.0}, "ground_state": {"method": "r²SCAN+U", "program": "dft", "energy_above_hull_meV_per_atom": 45, "magnetic_order": "antiferromagnetic"}, "notes_on_the_results": {"notes": ["Every transition is moved up by 0.75 eV, which makes the least direct gap 4.23 eV, as in HSE06. The band gap in HSE06 is 4.21 eV, and without phonons nothing is absorbed between the two.", "The transition across r²SCAN+U's least direct gap is forbidden or nearly so: its Kane energy 2|p|²/m is under 0.01 eV. No transition at that point up to 3.0 eV higher has a mean Kane energy of 1 eV.", "Some polarisation reaches 1 per μm at 4.26 eV, but from 4.60 to 5.54 eV none does, and only at 5.84 eV do they all. By axis, it is first reached at 4.34 eV along a, 5.83 eV along b and 4.38 eV along c. In between, the strongest absorption falls back to 0.00 per μm, at 5.05 eV.", "Up to 11 eV, the mean ε₂, smoothed by 0.1 eV, has peaks of 1.3 at 6.4 eV and 1.1 at 7.0 eV.", "The order of its spins splits polarisations that the given structure makes alike, so the spread of the onsets is unsure, and the birefringence may owe something to that order.", "A weaker band lies below the main absorption, and the onset at 1 per μm may be either's.", "The remaining notes are on the crystal's structure and ground state.", "The crystal lies 45 meV per atom above another structure of this formula, one from the Materials Project in space group Cmcm too but with its atoms arranged differently."]}, "run_times": {"this_property": ["HSE06 single point with band energies (24 atoms, 16 k-points, bands at 1 k-point, spin-polarised): 96 s on 16 vCPUs (Intel Xeon).", "r²SCAN+U single point with independent-particle optics (24 atoms, 128 k-points, 177 bands, k·p interpolation between the k-points, spin-polarised): 3.8 min on 16 vCPUs (Intel Xeon).", "r²SCAN+U single point with independent-particle optics (24 atoms, 128 k-points, 1 k-point for the optics, 56 empty bands, spin-polarised): 66 s on 16 vCPUs (Intel Xeon).", "Together these used 1.7 vCPU-hours."]}}